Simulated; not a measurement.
{"title": "Electromigration barriers: the Ti adatom on Al2Ti(001)", "crystal": {"formula": "Al2Ti", "structure": "space group Cmmm", "space group": "Cmmm (65)", "r²SCAN conventional cell's edges in Å, and its angles": [3.914, 12.075, 3.991, 90.0, 90.0, 90.0]}, "face": "An ideal cut, bare and relaxed, with no search for a reconstruction or segregation. It has Al outermost. Of this plane's 2 ideal cuts it's the lowest in r²SCAN, at the exact composition. Those cuts are all between whole layers. A face with only part of its top layer wasn't among them, and can be lower.", "method": "Plane-wave PAW DFT, in a periodic slab of 75 atoms, 8.0 Å thick, with its lowest layers held, about 15 Å of vacuum and a dipole correction, at the perfect crystal's lattice at 0 K, with no spin–orbit coupling or zero-point energy. The learned potential PET-MAD proposed the starting structures, and gives none of the values. Structures and vibrations are r²SCAN's, without spin, with 0.25 eV of Gaussian smearing and k-points about 0.26 Å⁻¹ apart. Energies are single points on an interpolated mesh that is twice as fine, extrapolated from 0.15 eV of smearing to none, each with a search for lower electronic and magnetic states at 0.27 Å⁻¹. PBEsol and RPBE take those structures, scaled to their own volumes of the crystal. The smooth cutoff's middle is 360 eV in r²SCAN and 360 eV in the others. The vibrations of form 2, the saddle of hop 2, the saddle of hop 4 and the saddle of hop 6 were run separately, in 11 minutes on an H100, and aren't among its listed runs.", "lab_check": "This method missed its lab check. The main method differed from 11 measured barriers of a metal's own adatom, on faces of Al, Cu, Ir, Rh and W, by 22% on average (9 too high), and gave no value for 1 more. Our limit for passing is 20%. Vacancies, formation energies and compounds' faces are unchecked.", "our_tests": "In r²SCAN, on pure metals, larger slabs moved 47 defects' easiest barriers on average by 5% of their mean size (0.29 eV at most, and 8 by over 10%), their formation energies by 10% (0.22 eV, and 22), and 39 activation energies by 4% (0.28 eV, and 7). Denser k-points moved barriers and activation energies by under 1% on average, and δD's prefactor by up to twofold. Compounds' faces weren't tested so. A search can miss a lower form or route. ", "about": "As this defect travels it carries 1 Ti atom with it. A migration barrier is the highest saddle of the lowest route found on which the defect advances without end, over the lowest form that has the same atoms, which needn't lie on that route. How much it carries depends on its number too, so the activation energy adds its formation energy, with atoms taken from or given to the bulk. That is an effective energy at 300 °C, with the chemical potentials that the bulk's single defects set at the exact composition. δD is its number per area in equilibrium, with its vibrations' entropy, times its diffusion coefficient and an atom's volume, on a terrace with no steps or thermal expansion. Neither δD nor the activation energy is given where it forms for under 0.15 eV in this slab, since a face with so cheap a defect wouldn't stay as it was cut. Rates are from classical harmonic transition-state theory, with the forms in equilibrium with each other, and are poor for barriers under about 0.15 eV. All methods use r²SCAN's vibrations of all the free atoms, in which any mode under 1.0 THz counts as that, but for a saddle's unstable one. Diffusion is that of a walk on the listed hops. A hop with no prefactor of its own takes that of r²SCAN's limiting one, and a form with no vibrations of its own takes the entropy of r²SCAN's lowest. The walk's count of parallel paths can be threefold off. The temperatures stand for a working chip, an accelerated test and the hottest step in making its wiring, at zero pressure. The current's force isn't calculated here. Lengths are in Å, volumes in Å³, charges in e and moments in μB. Bader charges are rough, and are left out where the program found their basins unstable. In r²SCAN the Ti adatom on (001) rests at 0 K as Ti on Al's site and Al adatom, which is 0.96 eV lower, and its barrier counts from there.", "search": {"about": "The potential tried the extra atom's hops, alone and in exchange with a neighbour. The defect could have at most two further misplaced atoms or empty sites, within about 5 Å, and no deeper than 1.6 Å. That width left out its displaced neighbours. It sought no saddle over 7 eV. r²SCAN screened the likely hops by single points, and refined the lowest routes by climbing-image elastic bands.", "on the potential": {"forms": 7, "elastic bands": 66}, "in r²SCAN": {"single points": 24, "relaxations": 11, "elastic bands": 11}}, "supercell": [[9.7843, -6.0374, 0.0], [9.7843, 6.0374, 0.0], [0.0, 0.0, 23.0]], "top layers of the clean face, in r²SCAN": {"Al": {"mean Bader charge": -0.24, "mean moment": 0.06}}, "forms, with energies over each method's lowest": [{"form": 1, "energy, eV": {"r²SCAN": 0.0, "PBEsol": 0.0, "RPBE": 0.0}, "in r²SCAN": {"parts": [{"part": "Ti on Al's site", "site's depth under the top": 0.0, "neighbours": {"Al": "1 at 2.69, 2 at 2.76, 2 at 2.93, 2 at 2.94", "Ti": "1 at 2.89, 1 at 3.09"}, "moment": -0.45}, {"part": "Al adatom", "height over the top": 1.61, "straight beneath": "Ti, 3.6 down", "neighbours": {"Al": "1 at 2.55, 2 at 2.58", "Ti": "1 at 2.69"}}], "the parts' distances from each other, from an antisite's lattice site": [2.68], "structure": {"elements, in order": "Al20Ti10Al35Ti11", "positions": [[0.0, 0.0, 6.5], [13.698, -2.0833, 6.5], [11.7412, -3.954, 6.5], [1.9569, 0.0, 8.4957], [3.9137, 0.0, 6.5], [7.8275, 3.954, 6.5], [5.8706, 2.0833, 6.5], [5.8706, 0.0, 8.4957], [7.8275, 0.0, 6.5], [11.7412, 3.954, 6.5], [9.7843, 2.0833, 6.5], [9.7843, 0.0, 8.4957], [11.7412, 0.0, 6.5], [5.8706, -2.0833, 6.5], [13.698, 2.0833, 6.5], [13.698, 0.0, 8.4957], [15.6549, 0.0, 6.5], [9.7843, -2.0833, 6.5], [7.8275, -3.954, 6.5], [17.6118, 0.0, 8.4957], [3.9137, 1.8889, 8.4957], [11.7412, -1.8889, 8.4957], [7.8275, 1.8889, 8.4957], [15.6549, -1.8889, 8.4957], [11.7412, 1.8889, 8.4957], [9.7843, 4.1485, 8.4957], [15.6549, 1.8889, 8.4957], [3.9137, -1.8889, 8.4957], [9.7843, -4.1485, 8.4957], [7.8275, -1.8889, 8.4957], [0.0, 0.0023, 10.5047], [13.7112, -2.08, 10.4654], [11.7428, -3.961, 10.4787], [1.9365, 0.0277, 12.5806], [13.7278, -1.9805, 14.3634], [11.7788, -3.9888, 14.4151], [3.9003, -0.0006, 10.4907], [7.8384, 3.9606, 10.4949], [5.8854, 2.0852, 10.4703], [5.864, -0.0032, 12.4639], [3.8986, 0.0513, 14.5088], [7.8505, 4.051, 14.4404], [5.8881, 1.9718, 14.3694], [7.8303, -0.0012, 10.4835], [11.7302, 3.9605, 10.4949], [9.7843, 2.0814, 10.4927], [9.7843, -0.0298, 12.5084], [7.8154, -0.0603, 14.5092], [11.718, 4.051, 14.4406], [9.7844, 1.9241, 14.5263], [11.7384, -0.0012, 10.4835], [5.8574, -2.08, 10.4654], [13.6833, 2.0852, 10.4703], [13.7047, -0.0032, 12.4639], [11.7533, -0.0604, 14.5093], [5.8408, -1.9806, 14.3633], [13.6806, 1.9717, 14.3695], [15.6683, -0.0005, 10.4907], [9.7843, -2.0849, 10.4739], [7.8258, -3.961, 10.4787], [17.6322, 0.0277, 12.5807], [15.6702, 0.0512, 14.5089], [9.7844, -2.0767, 14.4147], [7.7899, -3.9887, 14.4156], [-0.0002, -2.1424, 16.1395], [3.9438, 1.9252, 12.4322], [11.7644, -1.905, 12.4325], [7.8405, 1.8813, 12.4812], [15.6794, -1.9044, 12.4846], [11.7282, 1.8813, 12.4813], [9.7842, 4.1352, 12.505], [15.6249, 1.9253, 12.4323], [3.8891, -1.9044, 12.4847], [9.7842, -4.1265, 12.4819], [7.8043, -1.905, 12.4324], [-0.0002, 0.182, 14.7921]]}}}, {"form": 2, "energy, eV": {"r²SCAN": 0.13, "PBEsol": 0.1, "RPBE": 0.12}, "in r²SCAN": {"parts": [{"part": "Ti on Al's site", "site's depth under the top": 0.1, "moment": 0.89}, {"part": "Al adatom", "height over the top": 1.64, "straight beneath": "Ti, 3.6 down", "neighbours": {"Al": "1 at 2.53, 2 at 2.60", "Ti": "1 at 2.69"}}], "the parts' distances from each other, from an antisite's lattice site": [2.84], "its vibrations' entropy over form 1's, in k": 1.2, "its share of these defects at 300 °C": 0.19}}, {"form": 3, "energy, eV": {"r²SCAN": 0.22, "PBEsol": 0.19, "RPBE": 0.19}, "in r²SCAN": {"parts": [{"part": "Ti on Al's site", "site's depth under the top": 0.1, "moment": 0.76}, {"part": "Al adatom", "height over the top": 1.63, "straight beneath": "Ti, 3.6 down", "neighbours": {"Al": "1 at 2.54, 1 at 2.57, 1 at 2.62", "Ti": "1 at 2.72"}}], "the parts' distances from each other, from an antisite's lattice site": [2.75]}}, {"form": 4, "energy, eV": {"r²SCAN": 0.29, "PBEsol": 0.28, "RPBE": 0.26}, "in r²SCAN": {"parts": [{"part": "Ti on Al's site", "site's depth under the top": 0.0, "moment": 0.86}, {"part": "Al adatom", "height over the top": 1.63, "straight beneath": "Al, 3.4 down", "neighbours": {"Al": "1 at 2.52, 2 at 2.64", "Ti": "1 at 2.69"}, "moment": 0.15}], "the parts' distances from each other, from an antisite's lattice site": [2.7]}}, {"form": 5, "energy, eV": {"r²SCAN": 0.35, "PBEsol": 0.31, "RPBE": 0.31}, "in r²SCAN": {"parts": [{"part": "Ti on Al's site", "site's depth under the top": 0.1, "moment": 0.83}, {"part": "Al adatom", "height over the top": 1.65, "straight beneath": "Al, 3.4 down", "neighbours": {"Al": "3 at 2.57", "Ti": "1 at 2.78"}, "moment": 0.14}], "the parts' distances from each other, from an antisite's lattice site": [2.84]}}, {"form": 6, "energy, eV": {"r²SCAN": 0.96, "PBEsol": 0.98, "RPBE": 0.92}, "in r²SCAN": {"parts": [{"part": "Ti adatom", "height over the top": 1.72, "straight beneath": "Ti, 3.8 down", "neighbours": {"Al": "1 at 2.60, 2 at 2.62, 1 at 2.66"}, "moment": 1.32}]}}, {"form": 7, "energy, eV": {"r²SCAN": 1.35, "PBEsol": 1.38, "RPBE": 1.28}, "in r²SCAN": {"parts": [{"part": "Ti adatom", "height over the top": 1.82, "straight beneath": "Al, 3.7 down", "neighbours": {"Al": "2 at 2.65, 2 at 2.71"}, "moment": 1.72}]}}], "hops, with energies likewise": [{"hop": 1, "from form": 4, "to form": 3, "moves": ["Al goes 2.74 Å, from Al's site to off the sites", "Al goes 2.72 Å, from off the sites to Al's site", "Ti goes 2.69 Å, from Al's site to Al's site"], "saddle, eV": {"r²SCAN": 1.22, "PBEsol": 1.19, "RPBE": 1.09}, "r²SCAN Vineyard prefactor from form 1, THz": 260.0}, {"hop": 2, "from form": 4, "to form": 1, "moves": ["Al goes 3.03 Å"], "saddle, eV": {"r²SCAN": 1.18, "PBEsol": 1.11, "RPBE": 1.1}, "r²SCAN Vineyard prefactor from form 1, THz": 55.0}, {"hop": 3, "from form": 2, "to form": 3, "moves": ["Al goes 3.04 Å", "Ti swings aside and back", "Al swings aside and back"], "saddle, eV": {"r²SCAN": 1.24, "PBEsol": 1.15, "RPBE": 1.09}, "r²SCAN Vineyard prefactor from form 1, THz": 380.0}, {"hop": 4, "from form": 5, "to form": 3, "moves": ["Al goes 3.07 Å", "Al swings aside and back", "Ti swings aside and back"], "saddle, eV": {"r²SCAN": 1.25, "PBEsol": 1.1, "RPBE": 1.07}, "r²SCAN Vineyard prefactor from form 1, THz": 1200.0}, {"hop": 5, "from form": 4, "to form": 7, "moves": ["Al goes 2.55 Å, from off the sites to Al's site", "Ti goes 2.38 Å, from Al's site to off the sites"], "saddle, eV": {"r²SCAN": 1.68, "PBEsol": 1.65, "RPBE": 1.51}}, {"hop": 6, "from form": 1, "to form": 6, "moves": ["Al goes 2.51 Å, from off the sites to Al's site", "Ti goes 2.29 Å, from Al's site to off the sites"], "saddle, eV": {"r²SCAN": 1.81, "PBEsol": 1.83, "RPBE": 1.67}, "r²SCAN Vineyard prefactor from form 1, THz": 29.0}, {"hop": 7, "from form": 6, "to form": 5, "moves": ["Al goes 2.81 Å, from Al's site to off the sites", "Ti goes 2.52 Å, from off the sites to Al's site"], "saddle, eV": {"r²SCAN": 1.86, "PBEsol": 1.95, "RPBE": 1.75}, "r²SCAN Vineyard prefactor from form 1, THz": 220.0}], "directions": {"along [100]": {"the hops in one period of r²SCAN's route, each in some orientation and sense": [3, 1, 2, 2, 1, 3], "limiting hop": {"r²SCAN": 3, "PBEsol": 1, "RPBE": 2}, "migration barrier, eV": {"r²SCAN": 1.24, "PBEsol": 1.19, "RPBE": 1.1, "spread": "0.14 eV, or 12% of their mean size"}, "each method's limiting saddle over the plain Ti adatom on (001), eV": {"r²SCAN": 0.28, "PBEsol": 0.21, "RPBE": 0.19}, "activation energy, with its formation, eV": {"r²SCAN": 2.03, "PBEsol": 2.15, "RPBE": 1.78, "spread": "0.37 eV, or 18% of their mean size"}, "rates": {"r²SCAN unstable mode, i THz": 2.4, "r²SCAN Vineyard prefactor from form 1, in the fixed cell, THz": 380.0, "prefactor in a method with another limiting hop or lowest form, from r²SCAN's vibrations of those, as used, THz": {"PBEsol": 260.0, "RPBE": 55.0}, "log10 of the passages over one such saddle each way, per second, over the number of defects in the lowest form": {"100 °C": {"r²SCAN": -2.2, "PBEsol": -1.7, "RPBE": -1.2, "spread": 1.0}, "300 °C": {"r²SCAN": 3.6, "PBEsol": 3.9, "RPBE": 4.0, "spread": 0.4}, "400 °C": {"r²SCAN": 5.3, "PBEsol": 5.5, "RPBE": 5.5, "spread": 0.2}}}, "log10 of the defect's own diffusion coefficient at 300 °C, in cm²/s": {"r²SCAN": -12.1, "PBEsol": -11.6, "RPBE": -11.3}, "log10 of δD, in cm³/s": {"100 °C": {"r²SCAN": -36.6, "PBEsol": -38.2, "RPBE": -33.8, "spread": 4.4}, "300 °C": {"r²SCAN": -27.2, "PBEsol": -28.2, "RPBE": -25.4, "spread": 2.8}, "400 °C": {"r²SCAN": -24.6, "PBEsol": -25.4, "RPBE": -23.1, "spread": 2.3}}, "limiting saddle, in r²SCAN": {"moving atoms": [{"element": "Al", "off the straight line": 0.65, "neighbours": {"Al": "1 at 2.43, 1 at 2.79", "Ti": "1 at 2.56"}}, {"element": "Ti", "off the straight line": 1.24, "neighbours": {"Al": "2 at 2.56, 1 at 2.65, 1 at 2.83, 2 at 2.92, 1 at 3.01", "Ti": "1 at 2.70"}, "moment": 0.71}, {"element": "Al", "off the straight line": 1.11, "neighbours": {"Al": "1 at 2.45, 1 at 2.76, 2 at 3.01, 1 at 3.12", "Ti": "1 at 2.56, 1 at 3.17"}}], "structure": {"elements, in order": "Al20Ti10Al35Ti11", "positions": [[0.0, 0.0, 6.5], [13.698, -2.0833, 6.5], [11.7412, -3.954, 6.5], [1.9569, 0.0, 8.4957], [3.9137, 0.0, 6.5], [7.8275, 3.954, 6.5], [5.8706, 2.0833, 6.5], [5.8706, 0.0, 8.4957], [7.8275, 0.0, 6.5], [11.7412, 3.954, 6.5], [9.7843, 2.0833, 6.5], [9.7843, 0.0, 8.4957], [11.7412, 0.0, 6.5], [5.8706, -2.0833, 6.5], [13.698, 2.0833, 6.5], [13.698, 0.0, 8.4957], [15.6549, 0.0, 6.5], [9.7843, -2.0833, 6.5], [7.8275, -3.954, 6.5], [17.6118, 0.0, 8.4957], [3.9137, 1.8889, 8.4957], [11.7412, -1.8889, 8.4957], [7.8275, 1.8889, 8.4957], [15.6549, -1.8889, 8.4957], [11.7412, 1.8889, 8.4957], [9.7843, 4.1485, 8.4957], [15.6549, 1.8889, 8.4957], [3.9137, -1.8889, 8.4957], [9.7843, -4.1485, 8.4957], [7.8275, -1.8889, 8.4957], [-0.0001, 0.0135, 10.4935], [13.7105, -2.0928, 10.4563], [11.7573, -3.9811, 10.4808], [1.9927, 0.0284, 12.5412], [0.0472, 0.0058, 14.5577], [11.9295, -3.8329, 14.4749], [3.9253, -0.0168, 10.5128], [7.8071, 3.9721, 10.4827], [5.8669, 2.0771, 10.475], [5.9116, -0.0493, 12.4998], [3.9301, 0.0137, 14.5652], [7.716, 4.1491, 14.4565], [6.2068, 1.8103, 14.5023], [7.8361, -0.0233, 10.4869], [11.7451, 3.9662, 10.4966], [9.788, 2.1048, 10.4779], [9.8012, 0.0296, 12.5201], [7.979, -0.101, 14.517], [11.7162, 4.0424, 14.4363], [9.5084, 2.2984, 14.4404], [11.7179, 0.0356, 10.4747], [5.8774, -2.0961, 10.4956], [13.6837, 2.0894, 10.4922], [13.6822, 0.0212, 12.3702], [10.9498, 0.4928, 15.2659], [5.9249, -1.9948, 14.406], [13.5605, 1.7674, 14.5116], [15.6573, 0.0034, 10.5017], [9.7889, -2.099, 10.4595], [7.8321, -3.9594, 10.4911], [17.576, -0.0052, 12.5184], [15.5263, -0.0678, 14.6554], [10.0177, -1.9547, 14.4045], [7.826, -4.1003, 14.4153], [14.2856, -2.9527, 15.6768], [3.9787, 1.9034, 12.4708], [11.7496, -1.904, 12.3472], [7.8092, 1.9093, 12.3808], [15.5724, -1.9162, 12.5168], [11.6829, 1.9187, 12.5308], [9.7672, 4.1911, 12.4375], [15.6656, 1.9209, 12.4942], [3.9105, -1.947, 12.5409], [9.8121, -4.1482, 12.5115], [7.9081, -1.9499, 12.4935], [12.8822, -1.0695, 14.6526]]}}}, "across [100]": {"the hops in one period of r²SCAN's route, each in some orientation and sense": [7, 4, 1, 2, 6], "limiting hop": {"r²SCAN": 7, "PBEsol": 7, "RPBE": 7}, "migration barrier, eV": {"r²SCAN": 1.86, "PBEsol": 1.95, "RPBE": 1.75, "spread": "0.20 eV, or 11% of their mean size"}, "each method's limiting saddle over the plain Ti adatom on (001), eV": {"r²SCAN": 0.9, "PBEsol": 0.97, "RPBE": 0.83}, "activation energy, with its formation, eV": {"r²SCAN": 2.64, "PBEsol": 2.9, "RPBE": 2.43, "spread": "0.48 eV, or 18% of their mean size"}, "rates": {"r²SCAN unstable mode, i THz": 2.5, "r²SCAN Vineyard prefactor from form 1, in the fixed cell, THz": 220.0, "modes too soft to be harmonic, which count as 1.0 THz, with a slightly unstable one negative": [0.4], "log10 of the passages over one such saddle each way, per second, over the number of defects in the lowest form": {"100 °C": {"r²SCAN": -10.8, "PBEsol": -12.0, "RPBE": -9.3, "spread": 2.7}, "300 °C": {"r²SCAN": -2.0, "PBEsol": -2.8, "RPBE": -1.0, "spread": 1.8}, "400 °C": {"r²SCAN": 0.4, "PBEsol": -0.3, "RPBE": 1.2, "spread": 1.5}}}, "log10 of the defect's own diffusion coefficient at 300 °C, in cm²/s": {"r²SCAN": -17.1, "PBEsol": -17.6, "RPBE": -16.0}, "log10 of δD, in cm³/s": {"100 °C": {"r²SCAN": -44.6, "PBEsol": -47.7, "RPBE": -41.4, "spread": 6.3}, "300 °C": {"r²SCAN": -32.3, "PBEsol": -34.2, "RPBE": -30.2, "spread": 4.0}, "400 °C": {"r²SCAN": -28.8, "PBEsol": -30.5, "RPBE": -27.1, "spread": 3.4}}, "limiting saddle, in r²SCAN": {"moving atoms": [{"element": "Al", "off the straight line": 0.6, "neighbours": {"Al": "2 at 2.56, 1 at 2.59, 1 at 2.72", "Ti": "1 at 2.64, 1 at 3.07, 1 at 3.13"}, "moment": 0.11}, {"element": "Ti", "off the straight line": 0.17, "neighbours": {"Al": "2 at 2.52, 1 at 2.64, 1 at 2.80", "Ti": "1 at 2.94"}, "moment": 1.59}], "structure": {"elements, in order": "Al20Ti10Al35Ti11", "positions": [[0.0, 0.0, 6.5], [13.698, -2.0833, 6.5], [11.7412, -3.954, 6.5], [1.9569, 0.0, 8.4957], [3.9137, 0.0, 6.5], [7.8275, 3.954, 6.5], [5.8706, 2.0833, 6.5], [5.8706, 0.0, 8.4957], [7.8275, 0.0, 6.5], [11.7412, 3.954, 6.5], [9.7843, 2.0833, 6.5], [9.7843, 0.0, 8.4957], [11.7412, 0.0, 6.5], [5.8706, -2.0833, 6.5], [13.698, 2.0833, 6.5], [13.698, 0.0, 8.4957], [15.6549, 0.0, 6.5], [9.7843, -2.0833, 6.5], [7.8275, -3.954, 6.5], [17.6118, 0.0, 8.4957], [3.9137, 1.8889, 8.4957], [11.7412, -1.8889, 8.4957], [7.8275, 1.8889, 8.4957], [15.6549, -1.8889, 8.4957], [11.7412, 1.8889, 8.4957], [9.7843, 4.1485, 8.4957], [15.6549, 1.8889, 8.4957], [3.9137, -1.8889, 8.4957], [9.7843, -4.1485, 8.4957], [7.8275, -1.8889, 8.4957], [-0.0098, 0.0084, 10.501], [13.6827, -2.0948, 10.4995], [11.7398, -3.954, 10.5141], [1.9638, -0.1087, 12.3226], [-0.5245, -0.1029, 14.7578], [13.9151, -1.8527, 14.4607], [11.6975, -5.3729, 14.7934], [3.9254, 0.0102, 10.4956], [7.8248, 3.963, 10.4672], [5.8366, 2.0885, 10.4896], [5.8656, 0.0308, 12.4636], [4.3446, -0.1154, 14.7146], [7.7178, 3.926, 14.408], [5.8329, 2.0695, 14.4128], [7.8302, 0.0118, 10.4706], [11.7393, 3.9293, 10.4691], [9.7904, 2.0838, 10.4805], [9.7669, 0.0239, 12.4786], [7.7483, 0.0965, 14.4702], [11.7549, 4.0155, 14.4004], [9.7514, 1.9769, 14.3898], [11.7409, -0.0054, 10.5088], [5.8766, -2.0733, 10.4618], [13.6904, 2.081, 10.4744], [13.7175, 0.024, 12.4766], [11.7432, -0.0853, 14.6368], [5.9575, -2.0861, 14.3984], [13.7389, 1.976, 14.3908], [15.6519, 0.0107, 10.4681], [9.7997, -2.0951, 10.5027], [7.8629, -3.9482, 10.491], [17.6109, 0.0312, 12.4583], [15.7456, 0.1011, 14.4686], [9.5855, -1.862, 14.457], [7.8403, -3.9444, 14.3977], [3.8041, 1.8767, 12.6107], [11.7446, -1.9039, 12.5505], [7.8148, 1.9378, 12.4074], [15.655, -1.8754, 12.4153], [11.7442, 1.89, 12.5196], [9.7268, 4.1152, 12.4865], [15.6609, 1.9411, 12.3995], [3.9738, -1.9303, 12.4613], [9.8934, -4.1678, 12.6216], [7.8247, -1.8716, 12.4204], [1.9696, 3.2429, 15.3526]]}}}}, "for reference, copper's adatom on (111), calculated alike": {"migration barrier, eV": {"r²SCAN": 0.05, "PBEsol": 0.05, "RPBE": 0.05}, "activation energy, with its formation, eV": {"r²SCAN": 0.94, "PBEsol": 0.99, "RPBE": 0.75}}, "doubts": ["Some of these results are doubtful; see the notes after them."], "notes_on_the_results": {"doubts": ["The search found other magnetic states, lower by up to 0.17 eV in r²SCAN and 0.03 eV in RPBE. Their energies are used, but their structures weren't relaxed again. r²SCAN tends to overstate metals' magnetism.", "In r²SCAN the Al adatom on (001) forms for under 0.15 eV, so in equilibrium this face wouldn't stay as it was cut."]}, "run_times": ["r²SCAN relaxation of the crystal, and its stresses in each functional, in the DFT code (6 atoms): 134 s on 16 vCPUs (AMD EPYC).", "r²SCAN relaxation of the clean face in the DFT code (15 atoms): 10 s on 16 vCPUs (AMD EPYC).", "r²SCAN relaxation, 11 runs (75 to 76 atoms): 13 to 96 s each on 16 vCPUs (AMD EPYC, Intel Xeon).", "r²SCAN single point, with a search for lower electronic states, in the DFT code (75 atoms): 1,284 s on 16 vCPUs (Intel Xeon).", "PBEsol single point, with a search for lower electronic states, in the DFT code (75 atoms): 260 s on 16 vCPUs (Intel Xeon).", "RPBE single point, with a search for lower electronic states, in the DFT code (75 atoms): 207 s on 16 vCPUs (Intel Xeon).", "r²SCAN vibrations in the DFT code (75 atoms): 971 s on 16 vCPUs (Intel Xeon).", "search for forms and paths on a learned potential (76 atoms): 502 s on 16 vCPUs (Intel Xeon).", "r²SCAN single points on proposed structures in the DFT code, 4 runs (76 atoms): 82 to 362 s each on 16 vCPUs (AMD EPYC, Intel Xeon).", "r²SCAN climbing-image elastic band in the DFT code, 7 runs (76 atoms): 224 to 2,363 s each on 16 vCPUs (AMD EPYC, Intel Xeon).", "r²SCAN climbing-image elastic band in the DFT code, 4 runs (76 atoms): 20 to 34 s each on one H100.", "r²SCAN relaxation (76 atoms): 14 s on one H100.", "r²SCAN single point, with a search for lower electronic states, in the DFT code, 14 runs (76 atoms): 25 to 44 s each on one H100.", "PBEsol single point, with a search for lower electronic states, in the DFT code, 14 runs (76 atoms): 13 to 23 s each on one H100.", "RPBE single point, with a search for lower electronic states, in the DFT code, 14 runs (76 atoms): 13 to 26 s each on one H100.", "r²SCAN vibrations, for some of the atoms, in the DFT code, 11 runs (76 atoms): 51 to 77 s each on one H100."]}